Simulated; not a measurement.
{"formula": "Bi(SeO3)Cl", "space_group": "P2_12_12_1", "property": "phonon spectrum", "method": {"name": "harmonic phonons by finite displacements in r²SCAN", "program": "The DFT code for the forces and phonopy 4.13 for the interpolation, with our own scripts for the force constants and sums", "known_error": "In our tests of r²SCAN on insulators without moments, the highest optical frequency at Γ, without any longitudinal shift, was typically 1.3% from the measured one (91 crystals) and the entropy at 298 K 1.2% (62), with nine in ten within about 6 and 4%, but one soft polar mode was 30% too low."}, "notes": ["The force constants are from frozen waves at 8 distinct wavevectors, on a superlattice that is at least 13 Å across.", "The LO–TO splitting is from Born charges and ε∞ found by perturbation theory with r²SCAN.", "The optical frequencies at Γ are without the shift of the longitudinal modes.", "The sums over the modes are given whether or not the crystal survives to each temperature, and leave out anharmonicity and thermal expansion.", "An instability between the calculated wavevectors could be missed, as could a weak one to a uniform strain.", "The Debye temperature is that of a Debye spectrum with the same mean frequency, and can lie far from the usual one, which rests on the sound waves.", "The dispersion's lines are in the reciprocal axes of the conventional cell, and run from Γ up to the wave that doubles the primitive cell. A point with * is interpolated, which is least sure for the lowest branches, and can make a real mode imaginary. At ζ = 0 the longitudinal modes have their shift for that direction.", "Wavevectors q are in the reciprocal axes of the conventional cell.", "The vibrations are calculated without spin–orbit coupling, which can shift them with such heavy atoms.", "The remaining notes are on the crystal's structure and ground state.", "With spin–orbit coupling a gap in r²SCAN is usually too narrow, so it needn't be nearer the real one than the gap without."], "structure": {"cell": {"a": 6.537, "b": 7.998, "c": 8.651}, "sites": [["Bi", "4a", 0.0347, 0.1947, 0.3274], ["Se", "4a", 0.1546, 0.0935, 0.9494], ["Cl", "4a", 0.2477, 0.5175, 0.8553], ["O", "4a", 0.1174, 0.8887, 0.3531], ["O", "4a", 0.1693, 0.8789, 0.9653], ["O", "4a", 0.2346, 0.1549, 0.1286]], "relaxed_in": "r²SCAN", "starting_structure": "a calculated one from the Materials Project"}, "values": {"has_imaginary_modes": false, "highest_frequency_cm-1": 809, "optical_frequencies_at_gamma_cm-1": [40, 41, 56, 58, 60, 66, 77, 81, 84, 88, 89, 95, 96, 98, 100, 106, 109, 111, 122, 124, 126, 126, 129, 141, 149, 149, 152, 155, 158, 160, 162, 180, 191, 194, 201, 206, 216, 231, 231, 249, 250, 252, 272, 274, 278, 346, 348, 354, 361, 436, 450, 456, 458, 461, 477, 478, 482, 643, 646, 658, 673, 674, 705, 714, 735, 796, 800, 803, 805], "highest_longitudinal_frequency_at_gamma_cm-1": 809, "frequencies_at_zone_boundary_cm-1": {"q = (1/2, 0, 1/2)": [29, 29, 33, 33, 51, 51, 57, 57, 61, 61, 88, 88, 89, 89, 99, 99, 99, 99, 104, 104, 106, 106, 123, 123, 128, 128, 150, 150, 152, 152, 164, 164, 164, 164, 178, 178, 197, 197, 213, 213, 229, 229, 244, 244, 266, 266, 279, 279, 347, 347, 359, 359, 443, 443, 455, 455, 481, 481, 485, 485, 645, 645, 664, 664, 709, 709, 718, 718, 803, 803, 804, 804], "q = (0, 0, 1/2)": [34, 34, 36, 36, 50, 50, 53, 53, 59, 59, 81, 81, 90, 90, 94, 94, 99, 99, 112, 112, 118, 118, 126, 126, 136, 136, 150, 150, 156, 156, 160, 160, 170, 170, 178, 178, 195, 195, 212, 212, 239, 239, 250, 250, 261, 261, 283, 283, 355, 355, 361, 361, 445, 445, 453, 453, 469, 469, 494, 494, 649, 649, 663, 663, 685, 685, 764, 764, 801, 801, 807, 807], "q = (0, 1/2, 1/2)": [35, 35, 43, 43, 48, 48, 54, 54, 72, 72, 78, 78, 95, 95, 95, 95, 102, 102, 106, 106, 121, 121, 133, 133, 143, 143, 146, 146, 158, 158, 164, 164, 171, 171, 174, 174, 199, 199, 210, 210, 235, 235, 243, 243, 268, 268, 269, 269, 356, 356, 357, 357, 445, 445, 453, 453, 476, 476, 490, 490, 648, 648, 660, 660, 691, 691, 752, 752, 800, 800, 803, 803], "q = (0, 1/2, 0)": [35, 35, 39, 39, 55, 55, 67, 67, 68, 68, 73, 73, 87, 87, 98, 98, 106, 106, 113, 113, 118, 118, 133, 133, 135, 135, 148, 148, 149, 149, 158, 158, 176, 176, 186, 186, 203, 203, 216, 216, 240, 240, 244, 244, 255, 255, 281, 281, 352, 352, 356, 356, 447, 447, 454, 454, 470, 470, 490, 490, 651, 651, 673, 673, 705, 705, 723, 723, 798, 798, 804, 804], "q = (1/2, 0, 0)": [36, 36, 43, 43, 45, 45, 55, 55, 70, 70, 75, 75, 87, 87, 97, 97, 98, 98, 107, 107, 119, 119, 125, 125, 132, 132, 145, 145, 152, 152, 163, 163, 171, 171, 178, 178, 194, 194, 213, 213, 244, 244, 251, 251, 255, 255, 283, 283, 349, 349, 356, 356, 446, 446, 451, 451, 466, 466, 505, 505, 649, 649, 656, 656, 704, 704, 728, 728, 799, 799, 805, 805], "q = (1/2, 1/2, 0)": [40, 40, 40, 40, 51, 51, 64, 64, 66, 66, 77, 77, 86, 86, 93, 93, 105, 105, 108, 108, 120, 120, 133, 133, 142, 142, 147, 147, 152, 152, 157, 157, 169, 169, 178, 178, 202, 202, 209, 209, 237, 237, 245, 245, 260, 260, 277, 277, 348, 348, 354, 354, 452, 452, 454, 454, 471, 471, 491, 491, 650, 650, 656, 656, 695, 695, 736, 736, 800, 800, 803, 803], "q = (1/2, 1/2, 1/2)": [43, 43, 43, 43, 55, 55, 55, 55, 71, 71, 71, 71, 93, 93, 93, 93, 103, 103, 103, 103, 126, 126, 126, 126, 142, 142, 142, 142, 159, 159, 159, 159, 177, 177, 177, 177, 203, 203, 203, 203, 238, 238, 238, 238, 270, 270, 270, 270, 352, 352, 352, 352, 451, 451, 451, 451, 482, 482, 482, 482, 657, 657, 657, 657, 711, 711, 711, 711, 804, 804, 804, 804]}, "dispersion_cm-1": {"(ζ, 0, 0)": {"ζ = 0": [0, 0, 0, 40, 41, 56, 58, 60, 66, 77, 83, 86, 88, 89, 95, 98, 99, 100, 106, 109, 113, 122, 124, 126, 129, 134, 141, 149, 149, 155, 158, 160, 162, 164, 184, 191, 194, 201, 209, 216, 231, 249, 250, 250, 252, 272, 274, 288, 348, 349, 354, 361, 436, 450, 456, 458, 461, 477, 482, 518, 643, 646, 658, 674, 692, 705, 725, 735, 796, 800, 803, 809], "ζ = 1/4*": [23, 25, 26, 41, 43, 55, 55, 59, 66, 76, 78, 79, 86, 91, 94, 96, 97, 105, 106, 107, 117, 120, 124, 127, 128, 137, 140, 146, 149, 155, 160, 162, 166, 167, 183, 185, 194, 198, 211, 215, 237, 245, 248, 252, 253, 267, 277, 286, 349, 349, 354, 360, 439, 450, 454, 456, 461, 473, 491, 514, 645, 647, 656, 666, 698, 705, 726, 732, 797, 802, 802, 807], "ζ = 1/2": [36, 36, 43, 43, 45, 45, 55, 55, 70, 70, 75, 75, 87, 87, 97, 97, 98, 98, 107, 107, 119, 119, 125, 125, 132, 132, 145, 145, 152, 152, 163, 163, 171, 171, 178, 178, 194, 194, 213, 213, 244, 244, 251, 251, 255, 255, 283, 283, 349, 349, 356, 356, 446, 446, 451, 451, 466, 466, 505, 505, 649, 649, 656, 656, 704, 704, 728, 728, 799, 799, 805, 805]}, "(0, ζ, 0)": {"ζ = 0": [0, 0, 0, 40, 41, 56, 58, 63, 71, 81, 84, 86, 88, 89, 95, 96, 100, 106, 108, 109, 111, 124, 126, 126, 129, 141, 149, 149, 152, 154, 155, 160, 162, 180, 190, 191, 194, 206, 216, 220, 231, 231, 250, 251, 252, 272, 278, 284, 346, 348, 361, 365, 436, 453, 456, 458, 461, 477, 478, 496, 643, 658, 673, 674, 703, 705, 714, 738, 796, 801, 803, 805], "ζ = 1/4*": [20, 22, 34, 43, 45, 55, 57, 62, 69, 77, 79, 82, 82, 95, 96, 100, 101, 108, 109, 111, 112, 123, 128, 130, 133, 142, 143, 149, 151, 152, 154, 161, 168, 179, 188, 189, 196, 208, 214, 219, 232, 236, 248, 250, 251, 265, 278, 284, 347, 351, 359, 361, 439, 453, 454, 456, 462, 475, 483, 495, 645, 656, 673, 674, 704, 705, 716, 733, 797, 800, 803, 805], "ζ = 1/2": [35, 35, 39, 39, 55, 55, 67, 67, 68, 68, 73, 73, 87, 87, 98, 98, 106, 106, 113, 113, 118, 118, 133, 133, 135, 135, 148, 148, 149, 149, 158, 158, 176, 176, 186, 186, 203, 203, 216, 216, 240, 240, 244, 244, 255, 255, 281, 281, 352, 352, 356, 356, 447, 447, 454, 454, 470, 470, 490, 490, 651, 651, 673, 673, 705, 705, 723, 723, 798, 798, 804, 804]}, "(0, 0, ζ)": {"ζ = 0": [0, 0, 0, 40, 41, 56, 59, 60, 66, 77, 81, 84, 88, 89, 95, 96, 98, 102, 109, 111, 116, 122, 124, 126, 129, 134, 141, 149, 149, 152, 155, 158, 162, 172, 180, 193, 194, 201, 206, 217, 231, 249, 249, 252, 271, 272, 274, 278, 346, 354, 361, 365, 436, 450, 456, 458, 463, 478, 482, 501, 643, 646, 659, 673, 674, 714, 735, 775, 800, 803, 805, 809], "ζ = 1/4*": [20, 21, 28, 40, 42, 53, 58, 59, 60, 71, 79, 88, 89, 89, 92, 96, 97, 98, 109, 115, 117, 121, 125, 129, 131, 133, 145, 149, 154, 155, 156, 161, 163, 172, 178, 187, 194, 197, 209, 216, 235, 242, 250, 255, 262, 266, 276, 285, 349, 357, 360, 364, 438, 449, 454, 456, 465, 473, 487, 499, 646, 648, 656, 671, 678, 700, 749, 772, 800, 803, 805, 808], "ζ = 1/2": [34, 34, 36, 36, 50, 50, 53, 53, 59, 59, 81, 81, 90, 90, 94, 94, 99, 99, 112, 112, 118, 118, 126, 126, 136, 136, 150, 150, 156, 156, 160, 160, 170, 170, 178, 178, 195, 195, 212, 212, 239, 239, 250, 250, 261, 261, 283, 283, 355, 355, 361, 361, 445, 445, 453, 453, 469, 469, 494, 494, 649, 649, 663, 663, 685, 685, 764, 764, 801, 801, 807, 807]}}, "density_of_states": {"bin_width_cm-1": 50, "percent_of_modes": [7, 16, 16, 13, 9, 6, 1, 4, 2, 9, 0, 0, 2, 6, 3, 1, 5]}, "mean_frequency_cm-1": 285, "mean_frequency_by_element_cm-1": {"Bi": 91, "Se": 245, "Cl": 146, "O": 409}, "debye_temperature_of_the_mean_frequency_K": 547, "widest_gap_cm-1": 125, "branch_groups": [{"branches": 40, "range_cm-1": [0, 220], "kinetic_energy_percent": {"Cl": 29, "Bi": 29, "O": 22, "Se": 21}}, {"branches": 8, "range_cm-1": [229, 288], "kinetic_energy_percent": {"O": 84}}, {"branches": 4, "range_cm-1": [346, 365], "kinetic_energy_percent": {"O": 88, "Se": 11}}, {"branches": 8, "range_cm-1": [436, 518], "kinetic_energy_percent": {"O": 85, "Se": 13}}, {"branches": 8, "range_cm-1": [643, 775], "kinetic_energy_percent": {"O": 83, "Se": 17}}, {"branches": 4, "range_cm-1": [796, 809], "kinetic_energy_percent": {"O": 91}}], "zero_point_energy_meV_per_atom": 53.1, "vibrational_free_energy_meV_per_atom": {"50 K": 52, "100 K": 48, "200 K": 32, "298 K": 6, "600 K": -110, "1000 K": -320}, "vibrational_entropy_J_per_K_mol_atoms": {"50 K": 4.1, "100 K": 10.6, "200 K": 21.0, "298 K": 28.6, "600 K": 44.1, "1000 K": 56.4}, "isochoric_heat_capacity_J_per_K_mol_atoms": {"50 K": 6.6, "100 K": 12.2, "200 K": 17.7, "298 K": 20.5, "600 K": 23.5, "1000 K": 24.4}, "isochoric_specific_heat_at_298_K_J_per_g_K": 0.331, "mean_on_site_force_constant_N_per_m": {"Bi": 160, "Se": 510, "Cl": 51, "O": 210}, "rms_displacement_along_one_axis_at_298_K_Å": {"Bi": 0.107, "Se": 0.109, "Cl": 0.136, "O": 0.131}, "rms_displacement_along_one_axis_at_0_K_Å": {"Bi": 0.036, "Se": 0.043, "Cl": 0.062, "O": 0.066}, "rms_displacement_by_axis_at_298_K_Å": {"Bi": {"a": 0.119, "b": 0.102, "c": 0.099}, "Se": {"a": 0.119, "b": 0.099, "c": 0.107}, "Cl": {"a": 0.131, "b": 0.114, "c": 0.16}, "O": {"a": 0.143, "b": 0.118, "c": 0.132}}}, "ground_state": {"method": "r²SCAN", "program": "dft", "energy_above_hull_meV_per_atom": 0, "magnetic_order": "none"}, "notes_on_the_results": {"notes": ["The zone's boundary is listed only where a wave doubles the cell. The softest mode there has 64% of its kinetic energy on Bi, 15% on Se, 11% on Cl and 10% on O.", "The remaining notes are on the crystal's structure and ground state.", "Without spin–orbit coupling, a wide gap in r²SCAN of an oxide of Bi is typically within about 10% of the measured edge of absorption."]}, "run_times": {"this_property": ["r²SCAN single point (24 atoms, 32 k-points): 31 s on 4 vCPUs (AMD EPYC).", "r²SCAN single point, 164 runs: from 8 s (24 atoms, 32 k-points) to 51 s (48 atoms, 16 k-points) on 16 vCPUs (AMD EPYC), summing to 83 min.", "r²SCAN DFPT permittivity and Born charges with their ground state (24 atoms, 24 k-points, further k-points of its own for the field's response): 25 s on 16 vCPUs (AMD EPYC).", "phonopy, phonon spectrum and thermal properties from given force constants (24 atoms): 8 s on 4 vCPUs (Intel Xeon).", "phonopy, phonon density of states from given force constants (24 atoms): 2 s on 4 vCPUs (Intel Xeon).", "phonopy, phonon dispersion from given force constants (24 atoms): 2 s on 4 vCPUs (Intel Xeon).", "Together these used 22 vCPU-hours."]}}